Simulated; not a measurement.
{"title": "H• breaking the last Si–O back bond of (*O)SiF₃, from the Si side, on α-quartz SiO₂(0001) with 9.7 F per nm² (after 1 HF)", "sort": "a radical's attack on the last back bond", "process": "chemical etching, by neutral molecules or atoms in a vacuum, with no ions, light or solvent", "equation": "(*O)SiF₃ + H(g) → *O• + SiHF₃(g)", "notation": "A star marks an atom that is bound to the rest of the solid, a dot a dangling bond, and (g) one molecule or atom in the gas.", "surface": "α-quartz SiO₂(0001) with 9.7 F per nm². The surface had already been through (*O)₂SiF₂ + HF(g) → (*O)SiF₃ + *OH. Each earlier step gave the lowest such product that a search found, whatever its barrier.", "molecules": ["H, hydrogen atom"], "series": [{"series": "A radical breaks one of a surface atom's bonds (the surface: α-quartz SiO₂(0001) with 9.7 F per nm²; the site: 1; the bond: to *O (a back bond); the atom's end groups: F₃; the atom's bonds to the solid: 1; the atom that the radical attacks: the reacting one; the earlier steps: 1 × HF)", "what_changes": "the etchant", "here": "H"}, {"series": "A radical breaks one of a surface atom's bonds (the etchant: H; the surface: α-quartz SiO₂(0001) with 9.7 F per nm²; the site: 1; the bond: to *O (a back bond); the atom's end groups: F₃; the atom's bonds to the solid: 1; the earlier steps: 1 × HF)", "what_changes": "the atom that the radical attacks", "here": "the reacting one"}, {"series": "A radical breaks one of a surface atom's bonds (the etchant: H; the atom's end groups: F₃; the atom's bonds to the solid: 1; the atom that the radical attacks: the reacting one; the earlier steps: 1 × HF; the kind of bond: one to the solid)", "what_changes": "the surface and its site", "here": "α-quartz SiO₂(0001) with 9.7 F per nm²; site 1; (*O)SiF₃; bond to *O (a back bond)"}, {"series": "A radical breaks one of a surface atom's bonds (the etchant: H; the surface: α-quartz SiO₂(0001) with 9.7 F per nm²; the site: 1; the atom's end groups at first: F₂; the atom that the radical attacks: the reacting one; the kind of bond: one to the solid; the earlier steps' gas: HF)", "what_changes": "the number of earlier steps on that atom", "here": "1, (*O)SiF₃, bond to *O (a back bond)"}], "method": {"slab": "The slab was cut from the bulk crystal, with five planes of Si. Its lowest layers are held at the bulk's places, and their cut bonds are capped with OH. Its top was annealed with the learned potential PET-MAD-S 1.6, and r²SCAN+rVV10 then chose among several forms. For this record DFT relaxed all but the 56 held atoms of the slab's 135 (Si₃₅H₁₅O₇₀F₁₅), in a periodic cell of 12.88 by 12.88 Å at 120° (1.44 nm²) that is 25 Å high. The cell's sides and the held atoms' places were set beforehand, with our DFT code, another plane-wave PAW code.", "dft": "Plane-wave PAW DFT in VASP 6.6.1, with a cutoff of 500 eV, the Γ point alone, Gaussian smearing of 0.01 eV and a dipole correction. Each gas is one molecule in a box, at the same cutoff. The PAW datasets are VASP's F_GW_new, H_GW, O_GW_new and Si, whose projectors are applied in real space on slabs. Structures were converged on r²SCAN+rVV10's own forces, to 0.03 eV/Å unless a doubt says otherwise, by our optimiser, in which a learned potential only chooses the next point. Each energy is then a single point from a fresh start, with its total moment held at a whole number. Where a closed shell on a slab had orbitals that polarise easily, or a narrow gap, a start with opposed moments was tried too, and a triplet if that won, if the gap was narrow or, in r²SCAN+rVV10, if one atom had filled and empty levels close together. A molecule with a small gap was tried at other total moments. Other methods began from r²SCAN+rVV10's moments, and on a slab kept an open shell's total. The lowest state is given, and that search can miss a lower one. The values in HSE06-D3(BJ), rev-vdW-DF2 and RPBE are such single points on r²SCAN+rVV10's structures, and not those methods' own minima or saddles. RPBE has no dispersion term, so can put a state that dispersion binds, as it does a large adsorbed molecule, far too high. Short launches in RPBE start each run, seed its spins, and print the charges of r²SCAN+rVV10's orbitals, which they then hold still. Their energies and forces, of which VASP can warn, aren't used. HSE06's exact exchange is on VASP's coarser grid (PRECFOCK = Fast), which by an estimate puts about 1% of such cases off by 0.02 to 0.05 eV, or over 10% of a small value.", "search": "Paths were searched with the potential PET-MAD (PET-MAD-S 1.6, learned from r²SCAN without spin), with D3(BJ) added. From 1 choice of reacting atoms it relaxed 95 poses with the bonds half made, tried to climb from 5 of them to saddles, and drove the bonds from 10 other starts, and found 13 paths, repeats included. One of the lowest paths was then tried in DFT. Each saddle has a negative curvature in DFT, and was followed down on both sides. A lower path, or another reaction altogether, may exist. Any barrier between the gas and the path's start wasn't searched for in DFT. Beside those counts, a second search from 21 new starts, with another learned potential, offered DFT one further path. The path that is given came from it. Paths that begin after some other reaction were refused. The lowest product was also sought by a second search, from new starts. In a further try DFT led the etchant to the bond along 5 open lines, which PET-MAD had helped to choose. On a line, one of the etchant's atoms was held near points 0.2 Å apart while the rest relaxed roughly, and was then let go. Saddles were sought freely from the humps of any line that ended as asked. Of 5 starts, none gave the step's new bonds with no other change, and none took the etchant to another atom or bond.", "clusters": "A value “on a cluster” is the slab's in HSE06-D3(BJ), plus the named method's less HSE06-D3(BJ)'s on H4F3OSi2, which is cut from each structure around the reacting atoms, with H on its 3 cut bonds. A gas is its own cluster. Those runs are PySCF's, all-electron and scalar-relativistic (X2C), with density fitting and no counterpoise correction. The functionals are in x2c-TZVPPall with added diffuse functions, and the VV10 and rVV10 terms are evaluated on densities that were converged without them. CCSD(T) is on restricted Hartree–Fock orbitals in x2c-TZVPPall, with a frozen core, and without the empty natural orbitals that MP2 and HSE06 hardly fill. MP2 adds those orbitals and the step to x2c-QZVPPall with diffuse functions, without extrapolating. Whatever the cluster leaves out, such as most of a molecule's binding by dispersion, stays the hybrid's. As a test of the cut, the change from r²SCAN+rVV10 to HSE06-D3(BJ) in the barrier differs by 0.10 eV between cluster and slab, or 5% of that value. In six steps of deposition, ωB97M-V's values on a cluster lay a mean 0.07 eV (6%) from its values on the whole slab in our DFT code, mostly binding more, and 0.19 eV (25%) for one adsorption.", "zero_point_terms": "They are harmonic, from the vibrations of 7 atoms at and around the reacting bonds, with all the others held. DFT's are from central differences of 0.03 Å, which soften the turning of an X–H, so that a free H₂'s or HF's reads up to about 200i cm⁻¹. "}, "known_errors": ["For five abstractions of H from silanes and germane by H or Br atoms in the gas, whose measured activation energies are 0.03 to 0.22 eV, r²SCAN+rVV10 and HSE06-D3(BJ) gave no barrier, and CCSD(T) on r²SCAN+rVV10's paths was 67% too low, so all missed our mark. The highest step of one atom's removal didn't predict the measured activation energies of eight whole etches of Si and SiO₂, and missed our mark. Three of those, all by halogens or their atoms, had a stage for which no path to a stable product was found, and the other five were off by 0.8 eV on average (about 80%). These checks, and any counts of repeated searches, are from calculations in our DFT code, another code. The quickest 26 of 28 steps that were searched afresh in both codes had the same sort of outcome, though in one a search found only a part of the path. Their r²SCAN+rVV10 barriers and other energies differed by a mean 0.018 eV (under 2%), and by at most 0.05 eV but for two reaction energies (0.13 and 0.28 eV), whose searches probably found different products. The other 2 weren't compared.", "In a random 44 steps with a whole barrier, a harder search from another seed moved that by a mean 0.04 eV (3%), and lowered no highest saddle by over 0.05 eV, but in two it found only a barrier 0.3 or 0.5 eV (5 or 48%) higher. Of eight with a partial or stray path, it lowered one by 1.05 eV (75% of those barriers' mean). Of 11 with no barrier, it gave a saddle in one. ", "Energies are electronic ones, extrapolated to no smearing, with no zero-point, thermal or entropy terms and no spin–orbit coupling. They hold for this slab and coverage, and the slab's size wasn't varied for this case.", "A surface that earlier steps prepared may not be in its lowest form. ", "A radical's barrier depends on the side from which it comes, and even a harder search can miss the best side. "], "doubts": ["Semilocal DFT spreads an unpaired electron too widely, which usually lowers a radical's barriers, and can remove them."], "reacting_bonds": {"mechanism_searched": "The radical binds to the reacting Si atom, and the bond parts. An attack on the bond's other atom is another step.", "site_and_mechanism": "directly", "bonds_to_form": ["Si85–H136"], "bonds_to_break": ["Si85–O78"]}, "outcome": "One saddle was found on the path. The step's largest rise is from the path's start to the products apart.", "values": [{"quantity": "barrier", "definition": "The energy of the saddle less that of the path's start. That minimum lies above the reactants apart in ωB97M-V on a cluster, so there the rise from the gas is larger.", "eV": {"r²SCAN+rVV10": 2.08, "CCSD(T) on a cluster": 2.81, "HSE06-D3(BJ)": 2.47, "rev-vdW-DF2": 1.69, "RPBE": 1.86, "ωB97M-V on a cluster": 2.57}, "agreement": "The slab's 3 methods with dispersion span 0.78 eV, or 38% of r²SCAN+rVV10's value.", "zero_point_term_to_add_eV": {"r²SCAN+rVV10": 0.1}}, {"quantity": "saddle's energy from the gas", "definition": "The energy of the saddle less that of the reactants apart. It's negative where the saddle lies below the gas's level.", "eV": {"r²SCAN+rVV10": 2.04, "CCSD(T) on a cluster": 2.81, "HSE06-D3(BJ)": 2.46, "rev-vdW-DF2": 1.66, "RPBE": 1.89, "ωB97M-V on a cluster": 2.6}, "agreement": "The slab's 3 methods with dispersion agree on the sign, and span 0.80 eV, or 39% of r²SCAN+rVV10's value. RPBE, without dispersion, has the same sign as r²SCAN+rVV10.", "zero_point_term_to_add_eV": {"r²SCAN+rVV10": 0.13}}, {"quantity": "reverse barrier", "definition": "The energy of the saddle less that of the path's end.", "eV": {"r²SCAN+rVV10": 0.44, "CCSD(T) on a cluster": 1.0, "HSE06-D3(BJ)": 0.76, "rev-vdW-DF2": 0.28, "RPBE": 0.72, "ωB97M-V on a cluster": 0.89}, "agreement": "The slab's 3 methods with dispersion span 0.48 eV, or 109% of r²SCAN+rVV10's value.", "zero_point_term_to_add_eV": {"r²SCAN+rVV10": -0.04}}, {"quantity": "largest rise", "definition": "Each method's own largest rise from one state to a later one, between the reactants and the products, among the states that it calculated. In r²SCAN+rVV10 it's from the path's start to the products apart.", "eV": {"r²SCAN+rVV10": 2.13, "CCSD(T) on a cluster": 2.81, "HSE06-D3(BJ)": 2.47, "rev-vdW-DF2": 1.8, "RPBE": 1.89, "ωB97M-V on a cluster": 2.6}, "agreement": "The slab's 3 methods with dispersion span 0.67 eV, or 31% of r²SCAN+rVV10's value.", "zero_point_term_to_add_eV": {"r²SCAN+rVV10": 0.11}}, {"quantity": "adsorption energy", "definition": "The energy of the path's start less that of the reactants apart. It's negative where the gas binds, before it reacts. Only places near the reacting sites were searched.", "eV": {"r²SCAN+rVV10": -0.04, "CCSD(T) on a cluster": 0.0, "HSE06-D3(BJ)": -0.01, "rev-vdW-DF2": -0.04, "RPBE": 0.03, "ωB97M-V on a cluster": 0.03}, "agreement": "The slab's 3 methods with dispersion agree on the sign, and span 0.03 eV. ωB97M-V on a cluster has the opposite sign to r²SCAN+rVV10.", "zero_point_term_to_add_eV": {"r²SCAN+rVV10": 0.03}}, {"quantity": "reaction energy", "definition": "The energy of the products apart less that of the reactants apart. It's negative where the step releases energy. The surface after was relaxed from this path's end, and may not be in its lowest form.", "eV": {"r²SCAN+rVV10": 2.09, "CCSD(T) on a cluster": 2.2, "HSE06-D3(BJ)": 2.1, "rev-vdW-DF2": 1.77, "RPBE": 0.99, "ωB97M-V on a cluster": 2.13}, "agreement": "The slab's 3 methods with dispersion agree on the sign, and span 0.33 eV, or 16% of r²SCAN+rVV10's value. RPBE, without dispersion, has the same sign as r²SCAN+rVV10.", "zero_point_term_to_add_eV": {"r²SCAN+rVV10": 0.14}}, {"quantity": "reaction energy before anything leaves", "definition": "The energy of the path's end less that of the reactants apart.", "eV": {"r²SCAN+rVV10": 1.6, "CCSD(T) on a cluster": 1.81, "HSE06-D3(BJ)": 1.7, "rev-vdW-DF2": 1.38, "RPBE": 1.17, "ωB97M-V on a cluster": 1.71}, "agreement": "The slab's 3 methods with dispersion agree on the sign, and span 0.32 eV, or 20% of r²SCAN+rVV10's value. RPBE, without dispersion, has the same sign as r²SCAN+rVV10.", "zero_point_term_to_add_eV": {"r²SCAN+rVV10": 0.17}}, {"quantity": "desorption energy of what leaves", "definition": "The energy of the products apart less that of the path's end. It includes the surface's relaxation afterwards, and no barrier to it was searched for.", "eV": {"r²SCAN+rVV10": 0.5, "CCSD(T) on a cluster": 0.39, "HSE06-D3(BJ)": 0.4, "rev-vdW-DF2": 0.39, "RPBE": -0.18, "ωB97M-V on a cluster": 0.42}, "agreement": "The slab's 3 methods with dispersion agree on the sign, and span 0.11 eV, or 22% of r²SCAN+rVV10's value. RPBE, without dispersion, has the opposite sign to r²SCAN+rVV10.", "zero_point_term_to_add_eV": {"r²SCAN+rVV10": -0.03}}], "rate_constants": {"about": "log₁₀ of rates in s⁻¹ over one saddle at one site, by harmonic transition-state theory. Each takes its method's energies, and r²SCAN+rVV10's quantum vibrations of the atoms that the zero-point terms cover, with those under 50 cm⁻¹ raised to that. The spread is that of the methods with dispersion. It isn't the whole error, since tunnelling, other paths, anharmonic motion and the other atoms' entropy are left out. None is given where a barrier is too low for the theory, or from a molecule that the method binds by under 3kT. They haven't been checked against measurements, and aren't rates of growth or etching.", "tables": [{"of": "From the gas over the saddle. It's for a free site and an ideal gas at 1 Torr, and holds while adsorbed molecules mostly desorb again. None is given where they would mostly fill the site.", "rates": [{"celsius": 25, "log10_per_second": {"r²SCAN+rVV10": -31.0, "CCSD(T) on a cluster": -44.1, "HSE06-D3(BJ)": -38.2, "rev-vdW-DF2": -24.6, "RPBE": -28.6, "ωB97M-V on a cluster": -40.5}, "spread_in_decades": 19.5}, {"celsius": 250, "log10_per_second": {"r²SCAN+rVV10": -15.5, "CCSD(T) on a cluster": -22.9, "HSE06-D3(BJ)": -19.6, "rev-vdW-DF2": -11.8, "RPBE": -14.1, "ωB97M-V on a cluster": -20.9}, "spread_in_decades": 11.1}, {"celsius": 600, "log10_per_second": {"r²SCAN+rVV10": -7.3, "CCSD(T) on a cluster": -11.7, "HSE06-D3(BJ)": -9.7, "rev-vdW-DF2": -5.1, "RPBE": -6.4, "ωB97M-V on a cluster": -10.5}, "spread_in_decades": 6.6}]}, {"of": "Backwards from the path's end over the saddle. The molecule can desorb instead, so this doesn't rank gases by how readily they react.", "rates": [{"celsius": 25, "log10_per_second": {"r²SCAN+rVV10": 5.4, "CCSD(T) on a cluster": -4.1, "HSE06-D3(BJ)": -0.1, "rev-vdW-DF2": 8.1, "RPBE": null, "ωB97M-V on a cluster": -2.2}, "spread_in_decades": 12.2}, {"celsius": 250, "log10_per_second": {"r²SCAN+rVV10": 8.3, "CCSD(T) on a cluster": 2.9, "HSE06-D3(BJ)": 5.2, "rev-vdW-DF2": 9.9, "RPBE": null, "ωB97M-V on a cluster": 4.0}, "spread_in_decades": 7.0}, {"celsius": 600, "log10_per_second": {"r²SCAN+rVV10": 9.9, "CCSD(T) on a cluster": 6.7, "HSE06-D3(BJ)": 8.0, "rev-vdW-DF2": 10.8, "RPBE": null, "ωB97M-V on a cluster": 7.3}, "spread_in_decades": 4.1}]}]}, "notes": ["A separate search over sites and conformers found no product of this equation alone that lies more than 0.05 eV below this path's.", "HSE06-D3(BJ)'s values, and any that build on them, are less sure for the saddle, where r²SCAN+rVV10's gap is under 0.3 eV, since exact exchange on so few k-points can open a false gap."], "states": {"about": "All of these are r²SCAN+rVV10's, unless a key names another method. An atom's number is its place in the cell, and a bonded neighbour is any atom within about 1.3 times the sum of the covalent radii, which at a saddle can be a mere contact. Energies count from the surface before the step, with any arriving gas far away. An imaginary wavenumber is from DFT's curvature along a direction that the optimiser's model gave, so its size is roughly a lower limit. Stiff vibrations are the harmonic ones above 1300 cm⁻¹, of the atoms around the reacting bonds alone. An atom's moment is that within its Voronoi cell. A slab's gap and edges are those of the whole thin slab at its k-points, surface states and underside included, so they aren't the material's own. Where a molecule has no bound empty level, its LUMO is a state of its box. The dipole is the whole cell's, and is positive where its positive end is on top. Bader's charges are from VASP's smooth valence density, in basins that critic2 found, and in tests lay up to 0.23 e from those of our DFT code (about 6% of Si's, and 10% of H's). ", "in_order": [{"state": "the surface before the step", "is": "a minimum", "lengths_Å": {"Si85–O78": 1.59}, "bonded_neighbours_Å": {"O78": "Si85 1.59, Si66 1.61", "Si85": "F133 1.56, F134 1.57, F120 1.58, O78 1.59"}, "bader_charges_e": {"O78": -1.62, "Si85": 3.29}, "gap_eV": {"r²SCAN+rVV10": 6.56, "HSE06-D3(BJ)": 7.74}, "band_edges_from_the_vacuum_eV": {"r²SCAN+rVV10": {"highest_filled": -9.24, "lowest_empty": -2.67}, "HSE06-D3(BJ)": {"highest_filled": -10.19, "lowest_empty": -2.46}}, "dipole_e_Å": -0.73, "angles_deg": {"Si85–O78–Si66": 168}}, {"state": "the arriving gas", "is": "an atom of H", "bonded_neighbours_Å": {"H136": "none"}, "bader_charges_e": {"H136": 0.0}, "moments_muB": {"molecule": 1.0, "H136": 1.0}}, {"state": "the path's start", "is": "a minimum", "energy_eV": -0.04, "lengths_Å": {"Si85–H136": 3.07, "Si85–O78": 1.59}, "bonded_neighbours_Å": {"O78": "Si85 1.59, Si66 1.61", "Si85": "F133 1.56, F134 1.57, F120 1.58, O78 1.59", "H136": "none"}, "bader_charges_e": {"O78": -1.62, "Si85": 3.29, "H136": 0.01}, "moments_muB": {"cell": 1.0, "H136": 0.97}, "gap_eV": {"r²SCAN+rVV10": 5.38, "HSE06-D3(BJ)": 6.52}, "dipole_e_Å": -0.71}, {"state": "the saddle", "is": "a saddle", "energy_eV": 2.04, "lengths_Å": {"Si85–H136": 1.51, "Si85–O78": 1.86}, "angles_deg": {"O78–Si85–H136": 170}, "imaginary_wavenumber_per_cm": 452, "stiff_vibrations_per_cm": [1952], "bonded_neighbours_Å": {"O78": "Si66 1.64, Si85 1.86", "Si85": "H136 1.51, F134 1.60, F133 1.61, F120 1.61, O78 1.86", "H136": "Si85 1.51"}, "bader_charges_e": {"O78": -1.19, "Si85": 3.19, "H136": -0.53}, "moments_muB": {"cell": 1.0, "O78": 0.54, "F133": 0.14, "H136": 0.13}, "gap_eV": {"r²SCAN+rVV10": 0.28, "HSE06-D3(BJ)": 0.87}, "dipole_e_Å": -0.73}, {"state": "the path's end", "is": "a minimum", "energy_eV": 1.6, "lengths_Å": {"Si85–H136": 1.46, "Si85–O78": 2.84}, "stiff_vibrations_per_cm": [2366], "bonded_neighbours_Å": {"O78": "Si66 1.64", "Si85": "H136 1.46, F133 1.57, F134 1.57, F120 1.59", "H136": "Si85 1.46"}, "bader_charges_e": {"O78": -0.88, "Si85": 3.14, "H136": -0.63}, "moments_muB": {"cell": 1.0, "O78": 0.87}, "gap_eV": {"r²SCAN+rVV10": 1.97, "HSE06-D3(BJ)": 3.64}, "dipole_e_Å": -0.45}, {"state": "the surface after the step", "is": "a minimum", "bonded_neighbours_Å": {"O78": "Si66 1.65"}, "bader_charges_e": {"O78": -0.87}, "moments_muB": {"cell": 1.0, "O78": 0.88}, "gap_eV": {"r²SCAN+rVV10": 1.94, "HSE06-D3(BJ)": 3.61}, "band_edges_from_the_vacuum_eV": {"r²SCAN+rVV10": {"highest_filled": -8.94, "lowest_empty": -7.0}, "HSE06-D3(BJ)": {"highest_filled": -9.99, "lowest_empty": -6.38}}, "dipole_e_Å": -0.69}, {"state": "the leaving gas", "is": "a molecule of SiHF₃", "lengths_Å": {"Si85–H136": 1.46}, "stiff_vibrations_per_cm": [2353], "bonded_neighbours_Å": {"Si85": "H136 1.46, F134 1.57, F133 1.57, F120 1.57", "H136": "Si85 1.46"}, "bader_charges_e": {"Si85": 3.13, "H136": -0.63}, "homo_lumo_gap_eV": {"r²SCAN+rVV10": 9.83, "HSE06-D3(BJ)": 10.44}}]}, "structures": {"about": "Positions in Å of the reacting groups and the atoms that hold them, with the vacuum along +z. The minima and saddles are r²SCAN+rVV10's. The slab is periodic in its plane, so two bonded atoms may be printed a cell apart.", "the path's start": "Si66 -2.30 12.14 12.49; O78 -2.56 11.17 13.75; Si85 -2.97 10.49 15.12; F120 -4.46 10.82 15.52; F133 -2.07 11.01 16.29; F134 -2.84 8.93 14.99; H136 -3.64 8.91 17.66", "the saddle": "Si66 -2.36 12.05 12.54; O78 -2.82 11.01 13.72; Si85 -3.04 10.31 15.43; F120 -4.58 10.79 15.43; F133 -1.89 11.41 15.70; F134 -2.85 8.85 14.80; H136 -3.00 9.87 16.87", "the path's end": "Si66 -2.38 12.04 12.47; O78 -2.77 10.95 13.64; Si85 -3.08 10.01 16.30; F120 -4.51 10.46 15.79; F133 -2.08 11.22 16.17; F134 -2.63 8.79 15.41; H136 -3.18 9.61 17.70"}, "notes_on_the_results": {"doubts": ["Its highest filled level lies at its back."]}, "run_times": ["search for the lowest product with the learned potential PET-MAD and D3(BJ), 2 runs (135 to 136 atoms): 290 to 502 s each on 16 vCPUs (AMD EPYC, Intel Xeon).", "relaxations with the learned potential PET-MAD and D3(BJ) (135 atoms): 573 s on 8 vCPUs (AMD EPYC).", "search for the step's paths with the learned potential PET-MAD and D3(BJ) (136 atoms): 1,699 s on 16 vCPUs (AMD EPYC).", "starts for a second search with the learned potential PET-MAD and D3(BJ) (136 atoms): 671 s on 8 vCPUs (AMD EPYC).", "searches for saddles and their ends with a learned potential, and not DFT (136 atoms): 188 s on one shared H100.", "single points on a second search's paths with the learned potential PET-MAD and D3(BJ) (136 atoms): 99 s on 4 vCPUs (AMD EPYC).", "first guesses at the step's saddles with the learned potential PET-MAD and D3(BJ) (136 atoms): 377 s on 16 vCPUs (AMD EPYC).", "relaxations with a learned potential, and not DFT (131 atoms): 12 s on one shared H100.", "checks of the proposed structures with the learned potential PET-MAD and D3(BJ) (136 atoms): 77 s on 8 vCPUs (Intel Xeon).", "search for open lines to the bond with the learned potential PET-MAD and D3(BJ) (136 atoms): 695 s on 16 vCPUs (AMD EPYC).", "single points of a molecule or a capped cluster in HSE06-D3(BJ), ωB97M-V, r²SCAN+rVV10, in a triple-zeta basis, in PySCF, 7 runs (1 to 10 atoms): 7 to 266 s each on 8 vCPUs (AMD EPYC, Intel Xeon).", "CCSD(T) of a molecule or a capped cluster in a triple-zeta basis, with MP2 in a quadruple-zeta one, in PySCF, 4 runs (1 to 9 atoms): 4 to 52 s each on 8 vCPUs (AMD EPYC, Intel Xeon).", "CCSD(T) of a molecule or a capped cluster in a triple-zeta basis, with MP2 in a quadruple-zeta one, in PySCF, 3 runs (10 atoms): 563 to 646 s each on 16 vCPUs (Intel Xeon)."]}